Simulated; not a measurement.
{"formula": "Ca8BiAs5", "space_group": "I-4", "property": "plasma frequency and Fermi velocity", "method": {"name": "r²SCAN+rVV10", "program": "The DFT code and BoltzTraP2 26.3.1", "known_error": "In our tests on 28 metals, its plasma frequencies missed the measured ones by 13% in the median and were mostly too high, most of all in the magnets Fe and FeSn, at 1.7 and 2.6 times the measured."}, "notes": ["BoltzTraP2 interpolated the bands from 87 irreducible k-points. The sums over the Fermi surface are at 300 K, without spin–orbit coupling. The plasma frequency is Drude's, unscreened. All electrons are taken to have one mean free path λ, which isn't calculated. Correlations that make electrons heavier are left out."], "caution": "The crystal's structure or ground state is in some doubt; see the notes after the results.", "structure": {"cell": {"a": 9.05, "c": 8.916}, "sites": [["Ca", "8g", 0.0695, 0.1877, 0.3129], ["Ca", "8g", 0.076, 0.3351, 0.9445], ["Bi", "2a", 0, 0, 0], ["As", "2c", 0, 0.5, 0.25], ["As", "8g", 0.1311, 0.2521, 0.6294]], "relaxed_in": "r²SCAN+rVV10", "starting_structure": "a calculated one from the Alexandria database"}, "values": {"plasma_frequency_eV": 1.86, "rms_fermi_velocity_1e5_m_per_s": 2.24, "resistivity_times_mean_free_path_1e-16_ohm_m2": 36.9, "lowest_plasma_frequency_eV": 1.78, "highest_plasma_frequency_eV": 1.9, "resistivity_times_mean_free_path_along_best_axis_1e-16_ohm_m2": 35.3, "resistivity_times_mean_free_path_along_worst_axis_1e-16_ohm_m2": 40.7}, "ground_state": {"method": "r²SCAN+rVV10", "program": "dft", "energy_above_hull_meV_per_atom": 47, "magnetic_order": "none"}, "notes_on_the_results": {"notes": ["The plasma frequency is 1.90 eV in the ab plane and 1.78 along c, with a root mean square of 1.86. On their own k-mesh, these sums have 0.69 states per eV and atom at the Fermi level.", "The resistivity times λ is 35.3 × 10⁻¹⁶ Ω m² in the ab plane and 40.7 along c, with a harmonic mean of 36.9.", "The remaining notes are on the crystal's structure and ground state.", "The ground state's Fermi level lies about 0.6 eV below a gap of about 1.6 eV, with 2 holes between them for every 14 atoms.", "Spin–orbit coupling takes the ground state's density of states at the Fermi level from 0.62 to 0.44 per eV per atom. So large a change may come from a sharp peak, and is then unreliable."]}, "run_times": {"this_property": ["r²SCAN+rVV10 single point with band energies, 3 runs (14 atoms, 108 k-points): from 11 s (bands at 32 k-points) to 46 s (bands at 320 k-points) on 16 vCPUs (AMD EPYC), summing to 76 s.", "BoltzTraP2, band interpolation and Boltzmann transport, 2 runs (14 atoms, 5 bands): 3 s (32 irreducible k-points) and 3 s (87 irreducible k-points) on 4 vCPUs (Intel Xeon).", "Together these used 21 vCPU-minutes."]}}